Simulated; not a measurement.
{"formula": "Li2AgCrCl6", "space_group": "R3", "property": "relaxed structure and formation energy", "method": {"name": "r²SCAN+U (U = 1 eV on Cr)", "program": "dft", "known_error": "On oxides and halides with a U in our tests, it missed measured formation enthalpies by 0.03 eV per atom and volumes by 1% on average. Its competing phases and elements may have used any of our builds. Put on one zero, their energies agreed within 0.13 meV per atom in nine of ten, but about one magnetic run in fifty ended in another state."}, "notes": ["A learned potential took the relaxation's first steps, and DFT finished it. No distortion of lower symmetry was looked for, except any that an order of spins or orbitals brings, so the crystal may be unstable against one.", "The hull is built from a list of measured and predicted phases of these elements, in the same method. Most of those were relaxed by a learned potential and then loosely by DFT, which in a few left the potential's cell as it was.", "The energies of the metals with a U, and of O₂, F₂ and Cl₂, each have a shift that is fitted to measured formation enthalpies.", "A label such as Li1 counts that element's sites, in the structure's order.", "The formation energy is relative to bcc Li, fcc Ag, Cr's fitted energy and Cl₂'s fitted energy.", "Our list of phases has no other structure of this formula, so none was compared.", "In our tests on five chlorides and bromides, the gap in r²SCAN with a U was up to 1.5 eV too narrow.", "r²SCAN+U can choose the wrong magnetic order, or give one to a crystal that really has none."], "values": {"formation_energy_eV_per_atom": -1.499, "energy_above_hull_meV_per_atom": 20, "band_gap_eV": 2.0, "gap_is_direct": false, "least_direct_gap_eV": 2.09, "density_g_per_cm3": 3.16, "volume_Å3_per_atom": 20.29, "magnetic_order": "ferromagnetic", "kind_of_order_is_decided_in_this_method": true, "net_moment_μB_per_formula_unit": 3.0, "dimensions_of_bonding": 3, "is_polar": true, "nearest_neighbours_Å": {"Cr–Cl": 2.37, "Li–Cl": 2.49, "Ag–Cl": 2.64}, "neighbours": {"Li1": "6 Cl (3 at 2.49 and 3 at 2.59 Å) [LiCl₆ octahedron, angles 80 to 96°]", "Li2": "6 Cl (3 at 2.51 and 3 at 2.70 Å) [LiCl₆ octahedron, angles 74 to 100°]", "Ag": "6 Cl (3 at 2.64 and 3 at 2.83 Å) [AgCl₆ octahedron, angles 81 to 100°]", "Cr": "6 Cl (3 at 2.37 and 3 at 2.38 Å) [CrCl₆ octahedron, angles 87 to 93°]", "Cl1": "1 Cr at 2.38 Å, 2 Li at 2.51 and 2.59 Å and 1 Ag at 2.83 Å", "Cl2": "1 Cr at 2.37 Å, 2 Li at 2.49 and 2.70 Å and 1 Ag at 2.64 Å"}, "shortest_distances_of_other_pairs_Å": {"Li–Ag": 3.33, "Li–Cr": 3.36}, "lowest_mixture_of_other_formulas": [{"formula": "Li5CrCl8", "space_group": "Cmmm", "share_of_atoms": 0.56, "formation_energy_eV_per_atom": -1.88, "structure_is_from": "the Materials Project"}, {"formula": "CrCl3", "space_group": "R-3", "share_of_atoms": 0.24, "formation_energy_eV_per_atom": -1.42, "structure_is_from": "the Materials Project"}, {"formula": "AgCl", "space_group": "Fm-3m", "share_of_atoms": 0.2, "formation_energy_eV_per_atom": -0.63, "structure_is_from": "the Materials Project"}], "energy_above_that_mixture_meV_per_atom": 20}, "structure": {"cell": {"a": 6.338, "c": 17.503}, "sites": [["Li", "3a", 0, 0, 0], ["Li", "3a", 0, 0, 0.4836], ["Ag", "3a", 0, 0, 0.1905], ["Cr", "3a", 0, 0, 0.6759], ["Cl", "9b", 0.0098, 0.318, 0.7508], ["Cl", "9b", 0.0211, 0.7143, 0.5939]], "relaxed_in": "r²SCAN+U (U = 1 eV on Cr)", "before_relaxation": {"source": "a calculated one from the Alexandria database", "space_group": "R3", "cell": {"a": 6.389, "c": 17.603}, "sites": [["Li", "3a", 0, 0, 0], ["Li", "3a", 0, 0, 0.4837], ["Ag", "3a", 0, 0, 0.1905], ["Cr", "3a", 0, 0, 0.675], ["Cl", "9b", 0.0103, 0.3163, 0.7493], ["Cl", "9b", 0.0212, 0.7168, 0.5931]]}}, "notes_on_the_results": {"notes": ["Through its 6 Cl, Li1 shares a face with 1 Ag, edges with 3 Cr, and corners with 6 Li (Li–Cl–Li 124 to 139°) and 3 Ag. Through its 6 Cl, Li2 shares a face with 1 Cr, edges with 3 Ag, and corners with 6 Li (Li–Cl–Li 124 to 139°) and 3 Cr. Through its 6 Cl, Ag shares a face with 1 Li, edges with 3 Li, and corners with 3 Li and 6 Cr. Through its 6 Cl, Cr shares a face with 1 Li, edges with 3 Li, and corners with 3 Li and 6 Ag.", "Occupations of the d shells' natural orbitals, out of 1 for each spin, with U = 1 eV on Cr: Cr, majority 0.99, 0.98 × 2, 0.38 × 2 and minority 0.25 × 2, 0.08 × 3.", "The band gap is indirect, from the zone-boundary point k = (0.5, 0, 0.5) to the zone-boundary point k = (0, 0.5, 1). Both edges of the gap belong to the majority spin. The least direct gap within one spin lies at the zone-boundary point k = (0, 0.5, 1). Here k is in the reciprocal axes of the conventional cell."]}, "run_times": {"relaxation_and_ground_state": ["The learned potential PET-OMat, first guess at the structure, which DFT may not use (10 atoms): 12 s on 4 vCPUs (AMD EPYC).", "r²SCAN+U single point, 6 runs: from 6 s (10 atoms, 3×3×3 k-mesh, light settings) to 19 s (10 atoms, 4×4×4 k-mesh, spin-polarised) on 4 vCPUs (Intel Xeon), summing to 74 s.", "r²SCAN+U single point, 7 runs (spin-polarised): from 6 s (10 atoms, 256 k-points) to 3.1 min (40 atoms, 64 k-points) on 16 vCPUs, summing to 5.7 min.", "r²SCAN+U relaxation (10 atoms, 4×4×4 k-mesh, spin-polarised, 5 steps): 17 s on 16 vCPUs (Intel Xeon).", "r²SCAN+U single point with band energies, 3 runs (10 atoms, 256 k-points, spin-polarised): from 16 s (bands at 44 k-points) to 25 s (bands at 15 k-points) on 16 vCPUs (Intel Xeon), summing to 65 s.", "Together these used 2.0 vCPU-hours."]}}